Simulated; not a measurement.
{"formula": "KTl2Ni2F7", "space_group": "I4/mmm", "property": "refractive index and optical absorption", "method": {"name": "r²SCAN+U by independent particles, moved to HSE06's gap, without excitons, local fields, phonons or spin–orbit coupling", "program": "dft", "known_error": "We have no test on magnets, and in our tests on 54 other crystals with direct gaps over 1.2 eV, it missed the refractive index measured below the gap by 3% on average."}, "notes": ["In a magnet one shift for all transitions is crude, and those within an ion's own shell, which colour many such crystals, are missing.", "Spin–orbit coupling, which is left out, narrows the band gap by an estimated 0.19 eV, and may move the onsets by as much.", "The onsets share the error of HSE06's gap. In our tests on 44 magnetic insulators of 3d metals, HSE06 missed the measured gap, mostly an edge of absorption, by 0.7 eV on average, and was usually too wide.", "The remaining notes are on the crystal's structure and ground state.", "In our tests on five chlorides and bromides, the gap in r²SCAN with a U was up to 1.5 eV too narrow. We have tested no fluoride, whose gap may be several eV too narrow.", "With spin–orbit coupling a gap in r²SCAN+U is usually too narrow, so it needn't be nearer the real one than the gap without.", "r²SCAN+U can choose the wrong magnetic order, or give one to a crystal that really has none."], "caution": "Some of these results are doubtful; see the notes after them.", "structure": {"cell": {"a": 4.029, "c": 22.111}, "sites": [["K", "2a", 0, 0, 0], ["Tl", "4e", 0, 0, 0.1849], ["Ni", "4e", 0, 0, 0.4093], ["F", "2b", 0, 0, 0.5], ["F", "4e", 0, 0, 0.3196], ["F", "8g", 0, 0.5, 0.0897]], "relaxed_in": "r²SCAN+U (U = 2.4 eV on Ni)", "starting_structure": "a calculated one from the Alexandria database"}, "values": {"refractive_index_at_long_wavelengths": 1.76, "electronic_permittivity": 3.09, "refractive_index_at_589_nm": 1.79, "refractive_index_at_589_nm_by_polarisation": {"across c": 1.8, "along c": 1.78}, "birefringence_at_long_wavelengths": 0.016, "birefringence_at_589_nm": 0.019, "abbe_number": 31, "onset_of_direct_absorption_at_1_per_μm_eV": 4.89, "onset_above_band_gap_eV": 0.0, "onset_of_direct_absorption_at_10_per_μm_eV": 5.0, "direct_absorption_at_589_nm_per_μm": 0, "efficiency_of_an_ideal_solar_cell_0.5_μm_thick_by_direct_absorption_percent": 0.0}, "ground_state": {"method": "r²SCAN+U", "program": "dft", "energy_above_hull_meV_per_atom": 0, "magnetic_order": "antiferromagnetic"}, "notes_on_the_results": {"notes": ["Every transition is moved up by 0.75 eV, which makes the least direct gap 4.89 eV, as in HSE06. That is also its band gap.", "The transition across r²SCAN+U's least direct gap is allowed: its Kane energy 2|p|²/m is 1.25 eV, as a mean over polarisations (1.9 across c and 0.00 along c). Another strong transition lies only 0.14 eV higher, and isn't counted.", "The polarisations' onsets lie close together: their spread, from where one reaches 1 per μm to where all do, is 0.02 eV.", "Up to 12 eV, the mean ε₂, smoothed by 0.1 eV, has peaks of 4.0 at 6.7 eV and 3.1 at 9.0 eV.", "The order of its spins splits polarisations that the given structure makes alike, so the spread of the onsets is unsure, and the birefringence may owe something to that order."]}, "run_times": {"this_property": ["HSE06 single point with band energies (24 atoms, 20 k-points, bands at 5 k-points, spin-polarised): 90 s on 16 vCPUs (Intel Xeon).", "r²SCAN+U single point with independent-particle optics (24 atoms, 100 k-points, 216 bands, k·p interpolation between the k-points, spin-polarised): 2.4 min on 16 vCPUs (Intel Xeon).", "r²SCAN+U single point with independent-particle optics (24 atoms, 100 k-points, 1 k-point for the optics, 63 empty bands, spin-polarised): 87 s on 16 vCPUs (Intel Xeon).", "Together these used 85 vCPU-minutes."]}}